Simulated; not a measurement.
{"formula": "C18H17F3N2", "space_group": "P-1", "property": "relaxed structure and formation energy", "method": {"name": "r²SCAN+rVV10", "program": "dft", "known_error": "On molecular and organic crystals with hydrogen in our tests, none with a Hubbard U, it put 14 formation energies 0.1 eV per atom below their measured enthalpies, and made volumes 5% too small, on average. Its competing phases and elements may have used any of our builds. Put on one zero, their energies agreed within 0.13 meV per atom in nine of ten, but about one magnetic run in fifty ended in another state."}, "notes": ["The hull is built from a list of measured and predicted phases of these elements, in the same method. Most of those were relaxed by a learned potential and then loosely by DFT, which in a few left the potential's cell as it was.", "The formation energy leaves out zero-point energy, which matters with so much hydrogen.", "The cohesive energy is relative to free atoms, and not to free molecules.", "An organic compound can lie far above the hull and still keep, since its bonds change only over high barriers.", "The groups are judged by their atoms' distances, and leave out bonds to metals.", "A label such as C1 counts that element's sites, in the structure's order.", "The formation energy is relative to graphite, H₂ molecules, N₂ molecules and F₂ molecules.", "Our list of phases has no other structure of this formula, so none was compared.", "In a crystal of molecules, the gap in r²SCAN+rVV10 was typically 35 to 45% narrower than by G₀W₀ in our tests."], "structure": {"cell": {"a": 8.657, "b": 9.314, "c": 11.24, "alpha": 84.14, "beta": 68.68, "gamma": 64.87}, "sites": [["C", "2i", 0.0245, 0.2796, 0.4175], ["C", "2i", 0.0592, 0.4587, 0.2492], ["C", "2i", 0.0313, 0.6314, 0.6782], ["C", "2i", 0.0393, 0.1625, 0.9238], ["C", "2i", 0.0445, 0.0721, 0.7178], ["C", "2i", 0.1139, 0.142, 0.0183], ["C", "2i", 0.1291, 0.0554, 0.8174], ["C", "2i", 0.1691, 0.282, 0.4429], ["C", "2i", 0.2036, 0.4616, 0.2747], ["C", "2i", 0.2574, 0.3746, 0.3717], ["C", "2i", 0.2327, 0.1863, 0.5461], ["C", "2i", 0.2788, 0.014, 0.0074], ["C", "2i", 0.296, 0.9285, 0.8061], ["C", "2i", 0.3584, 0.9061, 0.4037], ["C", "2i", 0.3706, 0.9071, 0.9005], ["C", "2i", 0.3679, 0.4287, 0.8575], ["C", "2i", 0.4331, 0.7567, 0.3351], ["C", "2i", 0.441, 0.2775, 0.7839], ["H", "2i", -0.0185, 0.475, 0.8273], ["H", "2i", -0.0007, 0.9779, 0.7225], ["H", "2i", 0.0441, 0.7934, 0.5289], ["H", "2i", 0.0753, 0.814, 0.2651], ["H", "2i", 0.043, 0.2265, 0.1004], ["H", "2i", 0.0913, 0.7392, 0.0659], ["H", "2i", 0.1447, 0.6342, 0.6964], ["H", "2i", 0.1846, 0.2637, 0.6307], ["H", "2i", 0.2767, 0.5295, 0.2172], ["H", "2i", 0.3363, -0.0024, 0.0816], ["H", "2i", 0.3697, 0.3774, 0.3917], ["H", "2i", 0.3663, 0.8444, 0.7235], ["H", "2i", 0.3824, 0.134, 0.5123], ["H", "2i", 0.3842, 0.669, 0.3843], ["H", "2i", 0.4032, 0.9971, 0.3563], ["H", "2i", 0.39, 0.1923, 0.8351], ["H", "2i", 0.4994, 0.8069, 0.891], ["N", "2i", 0.1703, 0.0613, 0.5878], ["N", "2i", 0.2398, 0.9269, 0.5198], ["F", "2i", 0.1847, 0.4861, 0.9199], ["F", "2i", 0.3998, 0.5453, 0.785], ["F", "2i", 0.4389, 0.4143, 0.9502]], "relaxed_in": "r²SCAN+rVV10", "before_relaxation": {"source": "a measured one from the Crystallography Open Database", "space_group": "P-1", "cell": {"a": 9.111, "b": 9.831, "c": 11.399, "alpha": 82.79, "beta": 67.09, "gamma": 63.64}, "sites": [["C", "2i", 0.0249, 0.2586, 0.4254], ["C", "2i", 0.0268, 0.4431, 0.2678], ["C", "2i", 0.042, 0.6528, 0.6622], ["C", "2i", 0.0537, 0.1615, 0.917], ["C", "2i", 0.0611, 0.067, 0.7193], ["C", "2i", 0.1219, 0.1443, 0.0098], ["C", "2i", 0.1386, 0.0534, 0.8179], ["C", "2i", 0.1614, 0.2672, 0.4437], ["C", "2i", 0.1635, 0.4511, 0.2844], ["C", "2i", 0.2304, 0.364, 0.373], ["C", "2i", 0.2369, 0.175, 0.54], ["C", "2i", 0.2749, 0.0212, 0.0031], ["C", "2i", 0.2946, 0.9301, 0.8117], ["C", "2i", 0.3621, 0.9018, 0.4062], ["C", "2i", 0.3627, 0.9138, 0.9036], ["C", "2i", 0.3985, 0.4218, 0.8463], ["C", "2i", 0.4296, 0.7581, 0.3401], ["C", "2i", 0.4598, 0.2779, 0.7795], ["H", "2i", 0.0198, 0.4946, 0.7954], ["H", "2i", 0.0221, 0.9815, 0.728], ["H", "2i", 0.0244, 0.8132, 0.5246], ["H", "2i", 0.0479, 0.832, 0.266], ["H", "2i", 0.058, 0.224, 0.08], ["H", "2i", 0.0577, 0.7493, 0.0781], ["H", "2i", 0.1408, 0.6597, 0.6728], ["H", "2i", 0.2013, 0.2456, 0.613], ["H", "2i", 0.2172, 0.5189, 0.2339], ["H", "2i", 0.3237, 0.0071, 0.0691], ["H", "2i", 0.3264, 0.3712, 0.3873], ["H", "2i", 0.3565, 0.8516, 0.7408], ["H", "2i", 0.3742, 0.127, 0.4978], ["H", "2i", 0.3915, 0.6789, 0.3884], ["H", "2i", 0.4025, 0.9813, 0.3616], ["H", "2i", 0.415, 0.2043, 0.8268], ["H", "2i", 0.4749, 0.8224, 0.8976], ["N", "2i", 0.1846, 0.0537, 0.589], ["N", "2i", 0.2518, 0.9227, 0.5233], ["F", "2i", 0.227, 0.4842, 0.9136], ["F", "2i", 0.4237, 0.5288, 0.7713], ["F", "2i", 0.4721, 0.4092, 0.927]]}}, "values": {"formation_energy_eV_per_atom": -0.169, "energy_above_hull_meV_per_atom": 277, "cohesive_energy_eV_per_atom": 4.94, "band_gap_eV": 2.93, "gap_is_direct": false, "least_direct_gap_eV": 2.96, "density_g_per_cm3": 1.39, "volume_Å3_per_atom": 9.54, "magnetic_order": "none", "covalent_groups_of_non_metals_per_formula_unit": {"C18H17F3N2": 1}, "dimensions_of_bonding": 0, "is_polar": false, "nearest_neighbours_Å": {"C–H": 1.08, "C–N": 1.31, "N–N": 1.32, "C–C": 1.35, "C–F": 1.35}, "neighbours": {"C1, C2, C3, C4, C6, C9, C10, C12, C13, C15, C17 and C18": "1 H at 1.08 to 1.09 Å and 2 C at 1.35 to 1.47 Å (C–C–C 120 to 123°)", "C5 and C11": "2 H at 1.09 to 1.10 Å (106 to 108° apart), 1 N at 1.45 Å and 1 C at 1.51 Å (N–C–C 113 to 114°)", "C7 and C8": "3 C at 1.39 to 1.51 Å", "C14": "1 H at 1.09 Å, 1 N at 1.31 Å and 1 C at 1.43 Å (N–C–C 118°)", "C16": "3 F (1 at 1.35 and 2 at 1.36 Å) and 1 C at 1.47 Å", "H1, H2, H3, H4, H5, H6, H7, H8, H9, H10, H11, H12, H13, H14, H15, H16 and H17": "1 C at 1.08 to 1.10 Å", "N1": "1 N at 1.32 Å and 2 C at 1.45 Å", "N2": "1 C at 1.31 Å and 1 N at 1.32 Å (C–N–N 121°)", "F1, F2 and F3": "1 C at 1.35 to 1.36 Å"}, "lowest_mixture_of_other_formulas": [{"formula": "C", "share_of_atoms": 0.4}, {"formula": "CH4", "space_group": "I-43m", "share_of_atoms": 0.25, "formation_energy_eV_per_atom": -0.258, "structure_is_from": "the Materials Project"}, {"formula": "NH4HF2", "space_group": "Pmna", "share_of_atoms": 0.2, "formation_energy_eV_per_atom": -1.183, "structure_is_from": "the Materials Project"}, {"formula": "NH4F", "space_group": "P-43m", "share_of_atoms": 0.15, "formation_energy_eV_per_atom": -0.962, "structure_is_from": "our own calculations"}], "energy_above_that_mixture_meV_per_atom": 277}, "measured": ["Measured at 293 K: a = 9.111 Å, b = 9.831 Å, c = 11.399 Å, α = 82.79°, β = 67.09° and γ = 63.64° (Prieto et al., Organic letters, 2014; COD 1517565). The relaxed volume is 9.3% smaller. In the measured cell, the relaxed fractional coordinates put the farthest atom 0.55 Å from its measured place. One C atom's 3 nearest F in the measured crystal lie at a mean of 1.31 Å, and in the relaxed one the same atoms lie at a mean of 1.36 Å. Either the calculation or the measurement may be at fault, since published coordinates are often much less sure than the cell."], "notes_on_the_results": {"notes": ["DFT reaches this structure both by itself and after a learned potential has taken the relaxation's first steps. No distortion of lower symmetry was looked for, except any that an order of spins or orbitals brings, so the crystal may be unstable against one.", "Its volume ends 9% smaller than in the measured structure from which it began. The calculation leaves out thermal and zero-point expansion.", "The strongest bonds, judged by their lengths, form separate C₁₈H₁₇N₂F₃ groups, and the shortest contact between those is H–H at 2.36 Å. Between atoms other than H it is F–F at 2.75 Å.", "The NH₄F in the mixture lies 11 meV per atom below a measured form, which is in space group P6_3mc (COD 2107259).", "No moments survive from a start with parallel spins.", "The band gap is indirect, from the zone-boundary point k = (0.5, 0, 0) to a point near k = (0.34, 0.33, 0.22). The least direct gap lies at the zone-boundary point k = (0.5, 0, 0). Here k is in the reciprocal axes of the conventional cell."]}, "run_times": {"relaxation_and_ground_state": ["The learned potential PET-MAD, first guess at the structure, which DFT may not use (80 atoms): 52 s on 4 vCPUs (Intel Xeon).", "r²SCAN+rVV10 single point, 2 runs (80 atoms, spin-polarised): 20 s (18 k-points) and 42 s (12 k-points) on 16 vCPUs.", "r²SCAN+rVV10 relaxation, 6 runs (80 atoms): from 10 s (12 k-points, 2 steps) to 57 s (18 k-points, 12 steps) on 16 vCPUs, summing to 3.1 min.", "r²SCAN+rVV10 single point with band energies, 3 runs (80 atoms, 18 k-points): from 15 s (bands at 15 k-points) to 74 s (bands at 69 k-points) on 16 vCPUs, summing to 2.1 min.", "Together these used 1.7 vCPU-hours."]}}